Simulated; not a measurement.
{"formula": "ZrIrPtZn", "space_group": "I-4m2", "property": "optical response and colour of a metal", "method": {"name": "r²SCAN", "program": "dft", "known_error": "In our tests on 21 metals, its reflectance near 633 nm missed the measured one by 4 percentage points in the median, but by 19 to 28 in copper, TiN and AuAl₂, and in an earlier test by 38 in VN."}, "notes": ["The spectrum is that of independent particles, without local fields or spin–orbit coupling. The free electrons' damping isn't calculated, but taken as 0.1 eV. The transitions between bands are smeared by 0.1 eV, and their lifetimes, which would smooth peaks and dips, are left out.", "A reflectance is a flat surface's at normal incidence, and the colour is that of its mirror reflection in daylight. They and ε are means over polarisations. The film is free-standing and has that mean ε, and the sunlight is AM1.5G. The sphere is far smaller than the wavelength, and a value for a range is a mean over photon energy.", "The lowest plasmon is taken as the first energy at which ε₁ rises through zero with an ε₂ under 2, or under 5 if that zero is sharp. The strongest peak of energy loss can lie far higher. Over 8 eV ε₁ often grazes zero, so the plasmon can be many eV wide, and another zero could have counted. Its energy hasn't been tested against measurement."], "structure": {"cell": {"a": 4.143, "c": 7.408}, "sites": [["Zr", "2a", 0, 0, 0], ["Ir", "2c", 0, 0.5, 0.25], ["Pt", "2d", 0, 0.5, 0.75], ["Zn", "2b", 0, 0, 0.5]], "relaxed_in": "r²SCAN", "starting_structure": "a calculated one from the Alexandria database"}, "values": {"unscreened_plasma_energy_of_free_electrons_eV": 5.51, "least_unscreened_plasma_energy_over_polarisations_eV": 3.45, "polarisation_of_plasmon_and_onset": "along c", "lowest_plasmon_eV": 14.81, "interband_onset_eV": null, "reflectance_percent": {"450 nm": 54, "550 nm": 52, "633 nm": 51, "650 nm": 51}, "permittivity_at_633_nm": {"ε1": 14, "ε2": 21}, "interband_ε2": {"0.5 eV": 10, "0.75 eV": 14, "1 eV": 14, "1.25 eV": 12, "1.5 eV": 18, "2 eV": 22, "3 eV": 18, "5 eV": 12}, "colour_CIELAB": {"L*": 77, "a*": 0, "b*": -2, "C*": 2}, "sunlight_absorbed_by_an_opaque_piece_percent": 43, "daylight_through_a_10_nm_film_percent": 17, "width_of_hyperbolic_range_eV": 0.52, "absorption_of_a_small_sphere_in_water_um2_per_um3": {"400 to 700 nm": 12, "700 to 1350 nm": 3.6}, "mean_interband_ε2_from_800_to_2500_nm": 14}, "ground_state": {"method": "r²SCAN", "program": "dft", "energy_above_hull_meV_per_atom": 0, "magnetic_order": "none"}, "notes_on_the_results": {"notes": ["The free electrons' plasma energy is 5.51 eV (3.5 across c and 8.2 along c). The plasmon is given for light polarised along c, where the crystal conducts best. That polarisation's ε₁ first rises through zero at 2.03 eV, but with an ε₂ of 11 that is too damped to count as a plasmon. The lowest zero that is sharp, or has little loss, is the plasmon at 14.81 eV.", "Up to 8 eV, the mean ε₂ of the transitions between bands has a local peak of 25 at 2.5 eV. For light polarised along c, the ε₂ of the transitions between bands is already over 1 at 0.3 eV, the lowest energy that is looked at, so no onset is given. A clear window, in which it stays under 1 just above the plasmon, is looked for only where the plasmon lies under 5 eV.", "At 633 nm, by axis, ε is 21 + 27i across c and −1.4 + 9.5i along c. Depending on the polarisation, it reflects 54% across c and 45% along c, a contrast of 9 points.", "The absorption of a small sphere of it in water has no strong, clear peak between 0.5 and 5 eV, but rises to 44 μm² per μm³ by 5 eV. The sphere's plasmon needs ε₁ near −3.5 and a small ε₂.", "From 0.98 eV to 1.50 eV the crystal is hyperbolic: ε₁ is negative for one polarisation and positive for another, and in both larger in size than ε₂. The loss matters least at 1.20 eV, where ε is 23 + 13i across c and −33 + 13i along c. Its lower end is set by the positive ε₁, and just beyond it ε is 13 + 13i across c. Its upper end is set by the positive ε₁, and just beyond it ε is 22 + 22i across c."]}, "run_times": {"this_property": ["r²SCAN single point with independent-particle optics (4 atoms, 972 k-points, 486-point k-mesh for the optics, 65 bands, k·p interpolation between the k-points): 32 s on 4 vCPUs (AMD EPYC)."]}}